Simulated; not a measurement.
{"guest": "H", "face": "Pd(111)", "about": "H on the face and between the atoms under it. That bears on whether it gathers at the face of a growing film of Pd, or is buried in it.", "coverage": "9 H atoms in the cell, or 15.1 on each nm². One goes under the face while the others stay on their sites.", "method": "Plane-wave PAW DFT in VASP 6.6.1, with its usual datasets at 450 eV. rev-vdW-DF2 made the structures, from the proposals of the learned potential PET-MAD. RPBE, BEEF-vdW and r²SCAN+rVV10 are single points on those, with all lengths scaled to each one's own lattice. The face is an ideal one, in a small cell with no other defect, and energies are electronic unless they say otherwise. The slab is Pd54, 11.3 Å thick with its lowest 18 atoms held, in a cell of 0.60 nm² by 24.8 Å. Its k-mesh is 3×3 for structures and 4×4 shifted for energies, which are extrapolated from a Gaussian smearing of 0.2 eV, and have a dipole correction. The slab's runs have no spin, and each state was tested for a magnet from one start in rev-vdW-DF2. Against rev-vdW-DF2's, lengths are +1.8% in RPBE, +1.8% in BEEF-vdW, -0.3% in r²SCAN+rVV10. A depth is measured from the surface that a ball of radius 4 Å traces as it rolls over the film's nuclei. An atom is on the face where that is negative, shallow down to 2.15 Å, and deep from there to 4.3 Å.", "search": "PET-MAD relaxed 64 layers on the lone atom's sites, and DFT 2 of them. The layer is the lowest whose atoms all stay apart and on the face. The atom that goes under is PET-MAD's most weakly bound, among those whose removal moves no other by over 0.9 Å, if there are any. PET-MAD relaxed 426 starts of that atom, on the face and under it, and found 32 minima that leave the other atoms on their sites. DFT relaxed the lowest few of each zone. A zone's state is the lowest that ended there. Any structure in which whole planes of the film had slid was set aside, even if lower, since these values are for the unfaulted film. PET-MAD then tried 95 bands between near minima, and 48 pushes of the atom. A top is the highest saddle that DFT converged on the lowest route that was found between two states, and was followed down on both sides. A route may begin at any site on the face whose depth is less than −0.8 Å, since moves along the face are taken to be easier. A lower state or route may exist, and a hop this near the face needn't have the bulk's barrier.", "known_errors": ["Our check against measurements, mostly quoted ones, had only lone atoms in pure metals, with no halogen and only two on a lattice site. It added the interstitials' zero-point energies. For the deepest H's energy against the enthalpy of solution in the bulk, in 14 cases (H), rev-vdW-DF2 was off by a mean 0.11 eV (24% of their mean size), and by 21% in the changes between them, which met our mark. The first figure is 42% in RPBE, 52% in BEEF-vdW and 23% in r²SCAN+rVV10. For the face's state against the deepest, beside the enthalpy of segregation, in 15 cases (C, S, Si and H), rev-vdW-DF2 was off by a mean 0.29 eV (23% of their mean size), and by 56% in the changes between them, which missed our mark. The first figure is 25% in RPBE, 25% in BEEF-vdW and 30% in r²SCAN+rVV10. Those on a lattice site were off by 0.70 eV (50%) and 0.75 eV (79%), against measurements that we had marked beforehand as weak.", "For the barriers against measured ones, most of which are of diffusion in the bulk and were set beside the inner hop's, in 15 cases (C, H, N and O), rev-vdW-DF2 was off by a mean 0.24 eV (18% of their mean size), and by 34% in the changes between them, which missed our mark. The first figure is 17% in RPBE, 19% in BEEF-vdW and 19% in r²SCAN+rVV10.", "In random samples, the differences between a case's states and tops moved by a mean 0.01 eV (1% of their mean size) and at most 0.10 eV, in 174 cases, with two more k-points each way in rev-vdW-DF2. Lone atoms' formation energies then moved by a mean 0.01 eV (1% of their mean size) and at most 0.14 eV, in 171 cases. The Bader charges' grid wasn't tested.", "Our DFT code, a second code with its own datasets, differed on the energies between states and tops by a mean 0.02 eV (1% of their mean size) and at most 0.14 eV, in 122 cases, and in r²SCAN+rVV10 by a mean 0.02 eV (1% of their mean size) and at most 0.15 eV, in 122 cases. It didn't repeat the formation energies.", "On lattice sites, a larger slab moved those differences in rev-vdW-DF2 by a mean 0.11 eV (13% of their mean size) and at most 0.53 eV, in 18 cases, and the formation energies by a mean 0.09 eV (5% of their mean size) and at most 0.59 eV, in 20 cases.", "Between the atoms, a larger slab moved those differences in rev-vdW-DF2 by a mean 0.08 eV (4% of their mean size) and at most 0.37 eV, in 9 cases, and the formation energies by a mean 0.05 eV (4% of their mean size) and at most 0.20 eV, in 9 cases.", "With three times the starts, on the same potential, 1 of 119 states and 1 of 15 tops were new or over 0.05 eV lower."], "states": {"on the face": {"mean_formation_energy_eV": {"from": "½ H2, in the gas", "rev-vdW-DF2": -0.51, "RPBE": -0.36, "BEEF-vdW": -0.27, "r²SCAN+rVV10": -0.61, "range": "0.34 eV, 78% of their mean size", "signs": "agree"}, "in_rev-vdW-DF2": {"depth_Å": -1.16, "height_over_the_clean_face's_outermost_atoms_Å": 0.93, "nearest_neighbours_Å": {"Pd": [1.81, 1.81, 1.81]}, "nearest_other_guest_Å": 2.76, "bader_charge_e": -0.05, "largest_move_of_a_film_atom_Å": 0.08, "strain_energy_of_the_film_without_its_guests_on_the_structures_mesh_eV": 0.08, "wavenumbers_cm-1": "868 874 1035", "it_and_its_neighbours_Å": "H 0.00 0.00 0.93; Pd 0.00 -1.59 0.08; Pd 1.38 0.80 0.08; Pd -1.38 0.80 0.08; H 1.38 -2.39 0.93; H -2.76 0.00 0.93; H 0.00 -4.79 0.93; H -1.38 2.39 0.93; H 2.76 0.00 0.93; H -1.38 -2.39 0.93; H 1.38 2.39 0.93; H 4.15 -2.39 0.93"}}, "shallow": {"energy_over_that_on_the_face_eV": {"rev-vdW-DF2": 0.38, "RPBE": 0.3, "BEEF-vdW": 0.28, "r²SCAN+rVV10": 0.4, "range": "0.12 eV, 35% of their mean size", "signs": "agree"}, "in_rev-vdW-DF2": {"depth_Å": 1.02, "height_over_the_clean_face's_outermost_atoms_Å": -1.22, "nearest_neighbours_Å": {"Pd": [1.91, 1.91, 1.91, 2.06, 2.06, 2.07]}, "nearest_other_guest_Å": 3.5, "bader_charge_e": -0.02, "largest_move_of_a_film_atom_Å": 0.1, "strain_energy_of_the_film_without_its_guests_on_the_structures_mesh_eV": 0.12, "wavenumbers_cm-1": "423 459 467", "it_and_its_neighbours_Å": "H 0.00 0.00 -1.22; Pd 1.40 -0.81 -2.24; Pd -1.40 -0.81 -2.24; Pd 0.00 1.62 -2.24; Pd 0.00 -1.59 0.10; Pd 1.38 0.80 0.10; Pd -1.38 0.80 0.10; H 1.37 -2.38 0.95; H -2.75 0.00 0.95; H 0.00 -4.78 0.95; H -1.38 2.39 0.95; H 2.75 0.01 0.95; H -1.38 -2.38 0.95; H 1.37 2.39 0.95; H 4.14 -2.39 0.95"}}, "deep": {"energy_over_that_on_the_face_eV": {"rev-vdW-DF2": 0.39, "RPBE": 0.33, "BEEF-vdW": 0.3, "r²SCAN+rVV10": 0.41, "range": "0.11 eV, 31% of their mean size", "signs": "agree"}, "in_rev-vdW-DF2": {"depth_Å": 3.31, "height_over_the_clean_face's_outermost_atoms_Å": -3.35, "nearest_neighbours_Å": {"Pd": [1.97, 1.97, 1.97, 2.0, 2.0, 2.0]}, "nearest_other_guest_Å": 4.59, "bader_charge_e": -0.01, "largest_move_of_a_film_atom_Å": 0.13, "strain_energy_of_the_film_without_its_guests_on_the_structures_mesh_eV": 0.13, "wavenumbers_cm-1": "302 308 362", "it_and_its_neighbours_Å": "H 0.00 0.00 -3.35; Pd 1.38 -0.80 -4.50; Pd 1.38 0.82 -2.20; Pd -0.02 -1.60 -2.20; Pd -0.02 1.62 -4.51; Pd -1.42 -0.80 -4.51; Pd -1.42 0.82 -2.20; H 2.72 1.63 0.94; H 2.78 -3.17 0.95; H 1.37 -0.79 0.96; H 4.13 -0.82 0.95; H -0.05 -3.17 0.94; H 0.00 1.64 0.95; H -1.42 -0.82 0.95; H -2.79 1.61 0.94"}}}, "barriers": {"rates": "By transition-state theory for one atom, at kT/h over the highest in free energy of the top and the two states, with no tunnelling or count of equivalent paths. Only that atom vibrates, harmonically and as in rev-vdW-DF2, with modes under 50 cm⁻¹ raised to that. At a top it has the two modes across its own motion.", "°C": [200, 300, 400], "from the face to the shallow state": {"route": "PET-MAD's route has 1 saddle. DFT tried the tops of 2 routes.", "inward": {"barrier_eV": {"rev-vdW-DF2": 0.49, "RPBE": 0.38, "BEEF-vdW": 0.38, "r²SCAN+rVV10": 0.5, "range": "0.12 eV, 27% of their mean size"}, "rev-vdW-DF2_zero_point_change_to_the_top_eV": 0.01, "rev-vdW-DF2_prefactor_at_300_°C_per_s": "9.1e+12", "log10_rate_constant_per_s": {"rev-vdW-DF2": [7.5, 8.5, 9.2], "RPBE": [8.8, 9.5, 10.1], "BEEF-vdW": [8.8, 9.5, 10.1], "r²SCAN+rVV10": [7.5, 8.5, 9.2], "range": [1.3, 1.0, 0.9]}}, "outward": {"barrier_eV": {"rev-vdW-DF2": 0.11, "RPBE": 0.07, "BEEF-vdW": 0.09, "r²SCAN+rVV10": 0.1, "range": "0.04 eV, of values near zero"}, "rev-vdW-DF2_zero_point_change_to_the_top_eV": 0.1, "rev-vdW-DF2_prefactor_at_300_°C_per_s": "3.9e+12", "log10_rate_constant_per_s": {"rev-vdW-DF2": [10.3, 10.7, 10.9], "RPBE": [10.7, 11.0, 11.2], "BEEF-vdW": [10.5, 10.9, 11.1], "r²SCAN+rVV10": [10.5, 10.8, 11.0], "range": [0.4, 0.3, 0.3]}}, "top_in_rev-vdW-DF2": {"depth_Å": -0.11, "height_over_the_clean_face's_outermost_atoms_Å": -0.15, "nearest_neighbours_Å": {"Pd": [1.69, 1.69, 1.69]}, "nearest_other_guest_Å": 2.99, "bader_charge_e": -0.04, "largest_move_of_a_film_atom_Å": 0.11, "strain_energy_of_the_film_without_its_guests_on_the_structures_mesh_eV": 0.14, "wavenumbers_cm-1": "1497 1503", "it_and_its_neighbours_Å": "H 0.00 0.00 -0.15; Pd -1.45 0.84 0.08; Pd 1.45 0.84 0.08; Pd 0.00 -1.67 0.08; H 1.41 -2.39 0.95; H -2.78 -0.03 0.95; H 0.00 -4.79 0.94; H -1.37 2.42 0.95; H 2.78 -0.03 0.95; H -1.41 -2.39 0.95; H 1.37 2.42 0.95; H -4.15 -2.39 0.93"}, "minima_on_its_two_sides_in_rev-vdW-DF2": {"outer": {"is": "on the face", "depth_Å": -1.16, "eV_against_the_top_on_the_structures_mesh": -0.5}, "inner": {"is": "shallow", "depth_Å": 0.87, "eV_against_the_top_on_the_structures_mesh": -0.15}}}, "from the shallow state to the deep state": {"route": "PET-MAD's route has 6 saddles, of which DFT tried the highest 4. DFT tried the tops of 3 routes.", "inward": {"barrier_eV": {"rev-vdW-DF2": 0.19, "RPBE": 0.14, "BEEF-vdW": 0.13, "r²SCAN+rVV10": 0.16, "range": "0.06 eV, 39% of their mean size"}, "rev-vdW-DF2_zero_point_change_to_the_top_eV": 0.09, "rev-vdW-DF2_prefactor_at_300_°C_per_s": "3.9e+12", "log10_rate_constant_per_s": {"rev-vdW-DF2": [9.7, 10.1, 10.5], "RPBE": [10.1, 10.5, 10.8], "BEEF-vdW": [10.2, 10.6, 10.9], "r²SCAN+rVV10": [10.0, 10.4, 10.7], "range": [0.5, 0.5, 0.4]}}, "outward": {"barrier_eV": {"rev-vdW-DF2": 0.17, "RPBE": 0.12, "BEEF-vdW": 0.11, "r²SCAN+rVV10": 0.14, "range": "0.06 eV, 44% of their mean size"}, "rev-vdW-DF2_zero_point_change_to_the_top_eV": 0.11, "rev-vdW-DF2_prefactor_at_300_°C_per_s": "2.2e+12", "log10_rate_constant_per_s": {"rev-vdW-DF2": [9.3, 9.8, 10.1], "RPBE": [9.9, 10.3, 10.5], "BEEF-vdW": [10.0, 10.3, 10.6], "r²SCAN+rVV10": [9.7, 10.1, 10.4], "range": [0.7, 0.5, 0.5]}}, "top_in_rev-vdW-DF2": {"depth_Å": 1.94, "height_over_the_clean_face's_outermost_atoms_Å": -2.16, "nearest_neighbours_Å": {"Pd": [1.69, 1.69, 1.69]}, "nearest_other_guest_Å": 3.11, "bader_charge_e": -0.02, "largest_move_of_a_film_atom_Å": 0.12, "strain_energy_of_the_film_without_its_guests_on_the_structures_mesh_eV": 0.26, "wavenumbers_cm-1": "1411 1414", "it_and_its_neighbours_Å": "H 0.00 0.00 -2.16; Pd 0.00 1.69 -2.22; Pd -1.47 -0.85 -2.22; Pd 1.47 -0.85 -2.22; H 1.38 2.40 0.95; H 1.39 -2.39 0.95; H 0.00 0.00 0.95; H 2.77 -0.01 0.95; H -1.39 -2.39 0.95; H -1.38 2.40 0.95; H -2.77 -0.01 0.95; H -4.15 2.39 0.94"}, "minima_on_its_two_sides_in_rev-vdW-DF2": {"outer": {"is": "shallow", "depth_Å": 1.3, "eV_against_the_top_on_the_structures_mesh": -0.11}, "inner": {"is": "deep", "depth_Å": 2.61, "eV_against_the_top_on_the_structures_mesh": -0.15}}}}, "run_times": ["rev-vdW-DF2 single points on a crystal at several volumes in VASP (1 atoms): 374 s on 16 vCPUs (AMD EPYC).", "RPBE single points on a crystal at several volumes in VASP (1 atoms): 25 s on 16 vCPUs (AMD EPYC).", "BEEF-vdW single points on a crystal at several volumes in VASP (1 atoms): 225 s on 16 vCPUs (Intel Xeon).", "r²SCAN+rVV10 single points on a crystal at several volumes in VASP (1 atoms): 84 s on 16 vCPUs (AMD EPYC).", "a search with the learned potential PET-MAD, 9 runs (54 to 63 atoms): 11 to 3,407 s each on 16 vCPUs (AMD EPYC, Intel Xeon).", "rev-vdW-DF2 relaxation of a slab in VASP, with the learned potential PET-MAD choosing the steps, 15 runs (54 to 63 atoms): 638 to 1,044 s each on 16 vCPUs (AMD EPYC, Intel Xeon).", "rev-vdW-DF2 single point on a slab in VASP, with Bader's charges by critic2, 9 runs (54 to 63 atoms): 716 to 1,140 s each on 16 vCPUs (AMD EPYC, Intel Xeon).", "RPBE, BEEF-vdW and r²SCAN+rVV10 single points on a slab in VASP, 6 runs (54 to 63 atoms): 1,892 to 4,385 s each on 16 vCPUs (AMD EPYC, Intel Xeon).", "rev-vdW-DF2 test for spin in VASP (54 atoms): 1,573 s on 16 vCPUs (AMD EPYC).", "rev-vdW-DF2 test for spin, force constants of a guest, and single point without it in VASP, 5 runs (63 atoms): 3,269 to 5,283 s each on 16 vCPUs (AMD EPYC, Intel Xeon).", "rev-vdW-DF2 search for a saddle in VASP, with the learned potential PET-MAD choosing the steps, 8 runs (63 atoms): 1,201 to 1,935 s each on 16 vCPUs (AMD EPYC, Intel Xeon).", "rev-vdW-DF2 relaxations from a saddle's two sides in VASP, with the learned potential PET-MAD choosing the steps, 2 runs (63 atoms): 2,385 to 2,418 s each on 16 vCPUs (Intel Xeon).", "rev-vdW-DF2 relaxation of a molecule, and its single points in four functionals, in VASP (2 atoms): 132 s on 16 vCPUs (AMD EPYC)."]}